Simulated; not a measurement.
{"formula": "Mg6IrBi2", "space_group": "P-62m", "property": "Mössbauer parameters", "of": {"nucleus": "193Ir"}, "method": {"name": "r²SCAN", "program": "dft", "known_error": "These runs use's own PAW data, which differ from the ground state's."}, "notes": ["Spin–orbit coupling is left out, which can move the gradients at and beside Ir and Bi. In our tests it moved some heavy elements' by next to nothing, and Bi's in Bi₂Se₃ by over half."], "values": {"sites": {"Ir": {"isomer_shift_mm_per_s": 0.74, "quadrupole_splitting_mm_per_s": 1.52, "Vzz_1e21_V_per_m2": 9.83, "asymmetry": 0, "Vzz_axis": "along c"}}}, "structure": {"cell": {"a": 7.568, "c": 4.146}, "sites": [["Mg", "3f", 0.3566, 0, 0], ["Mg", "3g", 0.7712, 0, 0.5], ["Ir", "1a", 0, 0, 0], ["Bi", "2d", "1/3", "2/3", 0.5]], "relaxed_in": "r²SCAN", "starting_structure": "a calculated one from the Alexandria database"}, "ground_state": {"method": "r²SCAN", "program": "dft", "energy_above_hull_meV_per_atom": 44, "magnetic_order": "none"}, "notes_on_the_results": {"notes": ["The parameters are for atoms at rest. Velocities are for the γ ray of 73 keV. The splitting has the sign of eQVzz, for the ground level's tabulated quadrupole moment Q of +751 mb (Stone, IAEA, INDC(NDS)-0833, 2021).", "By Löwdin's projections in the DFT code, Ir's d orbitals hold 8.91 electrons, and dxy + dx²−y² − (dxz + dyz)/2 − dz² is +0.02, with z along the axis of Vzz. These counts move charge from anions to cations, so they compare only between sites with like neighbours, and to about 0.03 electron. A positive imbalance makes Vzz more positive, but uneven p orbitals, which aren't counted, often outweigh it.", "The isomer shift is against Ir metal, from the density at the nucleus by a straight line that is fitted to the measured shifts of 7 sites. So few sites make the known error itself unsure, and five of them are complex ions, which we calculated in salts of our own choice."]}, "run_times": {"this_property": ["r²SCAN single point with electric field gradients (9 atoms, 2,420 k-points): 3.4 min on 4 vCPUs (Intel Xeon).", "r²SCAN single point with electric field gradients on a coarser k-mesh as a check (9 atoms, 1,215 k-points): 50 s on 4 vCPUs (Intel Xeon).", "r²SCAN single point (9 atoms, 588 k-points): 27 s on 4 vCPUs (AMD EPYC).", "Together these used 19 vCPU-minutes."]}}